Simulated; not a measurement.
{"formula": "RbK2Pb2F7", "space_group": "C2/m", "property": "effective masses", "method": {"name": "r²SCAN without spin–orbit coupling or phonons, as the bare bands' conductivity masses, averaged over each edge's carriers at 300 K", "program": "The DFT code and BoltzTraP2 26.3.1", "known_error": "Without spin–orbit coupling, masses in compounds of Tl, Pb, Bi, Po or At can be far off, and in our tests on two lead chalcogenides were about four times the measured ones or more."}, "notes": ["A carrier's mass is the harmonic mean over directions.", "The distance to the next band is the least at one k-point, among the states within 0.1 eV of the edge.", "Spin–orbit coupling on its heavy atoms can change the masses markedly.", "Coordinates of k are in the reciprocal axes of the conventional cell.", "The remaining notes are on the crystal's structure and ground state.", "Without spin–orbit coupling, the gap in r²SCAN of a halide of Tl or Pb is typically about 10% too narrow.", "With spin–orbit coupling a gap in r²SCAN is usually too narrow, so it needn't be nearer the real one than the gap without."], "caution": "Some of these results are doubtful; see the notes after them.", "structure": {"cell": {"a": 5.799, "b": 7.34, "c": 12.19, "beta": 103.31}, "sites": [["Rb", "2a", 0, 0, 0], ["K", "4i", 0.1766, 0, 0.3805], ["Pb", "4i", 0.4101, 0, 0.7932], ["F", "2b", 0, 0.5, 0], ["F", "4i", 0.2793, 0, 0.5943], ["F", "8j", 0.0911, 0.1843, 0.7947]], "relaxed_in": "r²SCAN", "starting_structure": "a calculated one from the Alexandria database"}, "values": {"electron_mass_mₑ": 0.79, "electron_masses_by_direction_mₑ": {"at 4° from c": 0.57, "along b": 0.95, "at 4° from the normal to the bc plane": 1.0}, "electron_density_of_states_mass_mₑ": 0.8, "effective_density_of_conduction_states_at_300_K_per_cm3": 1.8e+19, "conduction_bottom_at": "Γ", "distance_to_the_next_conduction_band_eV": 0.85, "hole_mass_mₑ": 2.5, "hole_masses_by_direction_mₑ": {"at 2° from a": 1.8, "along b": 2.2, "at 2° from the normal to the ab plane": 5.1}, "hole_density_of_states_mass_mₑ": 2.4, "effective_density_of_valence_states_at_300_K_per_cm3": 9.1e+19, "valence_top_at": "zone-boundary point k = (0, 1, 0)", "distance_to_the_next_valence_band_eV": 0.51}, "ground_state": {"method": "r²SCAN", "program": "dft", "energy_above_hull_meV_per_atom": 67, "magnetic_order": "none"}, "notes_on_the_results": {"notes": ["With spin–orbit coupling the conduction bottom is at a point near k = (0, 0.74, 0), so the electrons' masses may differ from these."]}, "run_times": {"this_property": ["r²SCAN single point with band energies, 5 runs (12 atoms, 45 k-points): from 9 s (bands at 296 k-points) to 21 s (bands at 320 k-points) on 16 vCPUs, summing to 77 s.", "BoltzTraP2, band interpolation and Boltzmann transport (12 atoms, 3 bands, 589 irreducible k-points): 5 s on 4 vCPUs (Intel Xeon).", "Together these used 21 vCPU-minutes."]}}